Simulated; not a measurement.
{"formula": "MnPd12Cu3", "space_group": "P4/mmm", "property": "electric field gradients and quadrupole couplings", "method": {"name": "r²SCAN", "program": "dft", "known_error": "In our tests on 74 crystals, none a known magnet or with a U, 83 quadrupole couplings lay typically 10% from the measured ones, but small ones can be far off, and in four salts with nearly degenerate d orbitals Fe's Mössbauer splittings were mostly 1.6 to 3 times too large."}, "notes": ["The gradients are those of the magnetic state, whose order, uneven filling of the orbitals or slight distortion can give a site a gradient or an asymmetry that the structure's symmetry forbids.", "The remaining notes are on the crystal's structure and ground state.", "r²SCAN can give a metal moments that are too large, or that the real one lacks, and can choose the wrong order."], "caution": "Some of these results are doubtful; see the notes after them.", "structure": {"cell": {"a": 3.86, "c": 15.366}, "sites": [["Mn", "1a", 0, 0, 0], ["Pd", "1c", 0.5, 0.5, 0], ["Pd", "1d", 0.5, 0.5, 0.5], ["Pd", "2h", 0.5, 0.5, 0.2521], ["Pd", "4i", 0, 0.5, 0.128], ["Pd", "4i", 0, 0.5, 0.3764], ["Cu", "1b", 0, 0, 0.5], ["Cu", "2g", 0, 0, 0.2528]], "relaxed_in": "r²SCAN", "starting_structure": "a calculated one from the Alexandria database"}, "values": {"sites": null}, "ground_state": {"method": "r²SCAN", "program": "dft", "energy_above_hull_meV_per_atom": 8, "magnetic_order": "antiferromagnetic"}, "notes_on_the_results": {"notes": ["The gradients are for atoms at rest. Vzz is the tensor's principal value of largest size, in 10²¹ V/m², and η its asymmetry. C_Q is the size of eQVzz/h, for ⁶³Cu, which has spin 3/2 and Q = −220 mb (Stone, IAEA, INDC(NDS)-0833, 2021). A site's number counts its element's sites in the structure's order. None is given as a value, since a gradient at Cu didn't settle.", "The gradient at Cu1 didn't settle, since its Vzz of about −0.05 changes by 0.09 on a coarser mesh of k-points.", "The gradient at Cu2 didn't settle, since its Vzz of about −0.02 changes by 0.06 on a coarser mesh of k-points.", "Vzz at other sites: Mn −0.28, Pd1 −2.89, Pd2 +1.56, Pd3 +0.68, Pd4 −0.86, Pd5 +1.22. Vzz at Pd3 is unsure, since it changes much with the k-points.", "At another element's site that isn't called unsure, a coarser mesh of k-points may change the gradient by up to a quarter, or by 0.04 × 10²¹ V/m² where it is small."]}, "run_times": {"this_property": ["r²SCAN single point with electric field gradients, 2 runs (32 atoms, spin-polarised): 2.4 min (242 k-points) and 5.0 min (128 k-points) on 16 vCPUs."]}}